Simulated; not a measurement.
{"kind": "the pinning of a ferroelectric domain wall by a point defect", "material": "Hf₀.₅Zr₀.₅O₂ (ordered, in planes that alternate along c)", "phase": "the polar orthorhombic phase (Pca2₁), with its long axis a, its polar and spacer layers of oxygen stacked along b, and its polar axis c. Its non-polar parent is taken as the cubic fluorite", "condition": "on its own relaxed lattice", "wall": "180° wall on (010), with the tetragonal pattern reversed and the polar layers in register, which is locally Pbca", "domains": "B is A under the operation (a,b,−c) about a cation's site of the cubic fluorite. The tetragonal pattern is the oxygen columns' alternating shift along a.", "route": "As the wall moves, the threefold oxygens pass through the cations' plane, into the next tetrahedron along c. A layer that is half switched shears towards the monoclinic phase, and isn't counted as a form of this wall.", "defect": "a vacancy of O, with a charge of +1", "site": "at (0.25, 0.75, 0.25) of the non-polar parent's cell. The oxygen's site has 3 cation neighbours in A and 3 in B", "method": "Plane-wave PAW DFT at 0 K, with no applied field and no zero-point energy, in our DFT code, whose builds are named with the runs below. The main method is r²SCAN+rVV10, on whose forces the structures were relaxed. The periodic cell has 168 sites and two walls, and is 35 Å long. Its vectors are held at the clean cell's, midway through a step. The defect repeats every 7.3 Å along the wall, one to 53 Å², and every energy is for that area. A uniform background balances its charge, with no correction. Its images make a charged sheet, whose field can attract a wall that is more polarisable than a domain. One wall was put at 4 places, 5.0 Å apart. At each, the defect began on its own site, wherever the switching had carried that, and its diffusion wasn't searched. Deep in a domain the defect lies 12.6 Å or more from either wall. Each time DFT relaxed it, the learned potential PET-MAD then relaxed 11 shaken copies, and DFT tried the lowest other forms that it found, and those from the wall's other places, if any. PET-MAD also relaxed up to 22 starts each time with one nearby oxygen moved by about 1 Å. DFT tried up to three low forms from those, and any like forms from the other places, short of a hop, which lowered none of the structures. Switching carries the defect along, and a wall that leaves it behind wasn't calculated. A wall's stated distance leaves out any slide or lean of under a fifth of a step. At its lowest place, the host's moves and any empty site count from a clean cell whose wall lies only about there, which can shift them by 0.1 Å or more. A climbing elastic band joins each place to the next. It began on the clean wall's path, and on another too where PET-MAD found a lower one from other orders of the moving rows. The values in r²SCAN, PBEsol, LDA and HSE06 are single points on the main method's structures, stretched to each one's own lattice, which tend to agree better than separate relaxations would. Our DFT code's energies are on a shifted 2×2×1 k-mesh, at a cutoff of 540 eV (510 in HSE06). Its search for lower electronic states was on for each of those points, and the defect's were spin-polarised.", "numerical_checks": "For 55 cases in AlN, GaN and ZnO, a cell of 1.5 or 2 times the area, with longer columns, changed 54 bindings by 0.012 eV on average (7% of their mean size, and 0.15 eV at most, though some under 0.04 eV rose by half or more), and one by 0.22 eV, or 46% (GaN's N vacancy with a charge of +3, which took another form in the wider cell). But the barrier through the defect, less the clean wall's, fell in 46 of the 47 that have one, on average by about 100% of its mean size, and in nine enough to change its sign. For three defects in PbTiO₃, at 2.25 times the area, those two changes were 27% and 87%. For six at HfO₂'s Pbca wall, at twice the area, they were 7% and 104%, and for a charged vacancy the second changed sign. At another of HfO₂'s (010) walls three bindings fell by 8 to 38%, most for a charged vacancy that had held the wall partway through a step. So barriers, and such bindings, hold only for the cell that is named. Other walls of fluorites, and the niobates, hadn't been compared so. In 16 cases VASP's bindings on the same structures differed by 4% on average. Three times as many shaken copies changed none of 15 defects in AlN, HfO₂ and PbTiO₃ by over 1 meV, but shakes can miss a lower form altogether. Only fluorites can have had such starts, and the method says if they did. ", "series": ["The 180° wall on (010), with the tetragonal pattern reversed and the polar layers in register, which is locally Pbca, moving so that the threefold oxygens pass through the cations' plane, into the next tetrahedron along c, in Hf₀.₅Zr₀.₅O₂ (ordered, in planes that alternate along c), on its own relaxed lattice, with a defect at (0.25, 0.75, 0.25) of the non-polar parent's cell, in a supercell of 168 sites, changing the defect", "The 180° wall on (010), with the tetragonal pattern reversed and the polar layers in register, which is locally Pbca, moving so that the threefold oxygens pass through the cations' plane, into the next tetrahedron along c, with a vacancy of O, with a charge of +1, at (0.25, 0.75, 0.25) of the non-polar parent's cell, in a supercell of 168 sites, changing the crystal"], "lab_check": "No measured wall energy, barrier or binding energy was found for HfO₂ or ZrO₂, so these values are unchecked. Of the first twelve 180° walls calculated in Hf₀.₅Zr₀.₅O₂, the main method's lowest is the one that is locally Pbca, which is the one that has been imaged (PMC8814215). That is a weak test, since earlier calculations agree. A preprint's line scans find more La at two of HfO₂'s walls than in the domains (arXiv:2603.15041), and our mark, set beforehand, was that La paired with a vacancy binds by over 0.05 eV at more than half of the walls. It does so at four of the six that were calculated, one of them by only 0.07 eV, and the other two give no binding, since the vacancy hops. That too is weak, as it tests only a sign, and our rule for telling a hop was settled after those runs.", "doubts": ["Some of these results are doubtful; see the notes after them."], "frame": "The wall lies in the xy plane, with the domain A above it and B below, and a step moves it upwards, so that B grows. From the non-polar parent, A's cations are shifted against its anions towards +x, and B's towards −x, and at a 90° wall both towards +z as well. A row is a line of atoms along x.", "meanings": "The binding energy is how far the lowest of the wall's places lies below the defect deep in the domain that it prefers. It's about zero or negative for a defect that repels the wall. It's counted from the named site, and another may be far lower even in a domain. The highest climb is the largest rise from any place to a later one as the wall passes, where steps beyond those calculated are taken to have the clean barrier.", "binding_energy_eV": {"r²SCAN+rVV10": 0.0, "r²SCAN": 0.001, "PBEsol": 0.003, "LDA": 0.004, "HSE06": 0.001}, "energy_deep_in_B_less_that_deep_in_A_eV": {"r²SCAN+rVV10": 0.0, "r²SCAN": 0.0, "PBEsol": 0.0, "LDA": 0.0, "HSE06": -0.001}, "clean_wall's_barrier_eV": {"r²SCAN+rVV10": 0.743, "r²SCAN": 0.774, "PBEsol": 0.729, "LDA": 0.766, "HSE06": 0.849}, "barrier_of_the_step_through_the_defect_upwards_and_downwards_eV": {"r²SCAN+rVV10": [0.844, 0.739], "r²SCAN": [0.884, 0.774], "PBEsol": [0.826, 0.726], "LDA": [0.855, 0.755], "HSE06": [0.951, 0.845]}, "highest_climb_to_pass_the_defect_upwards_and_downwards_eV": {"r²SCAN+rVV10": [0.887, 0.886], "r²SCAN": [0.926, 0.926], "PBEsol": [0.861, 0.858], "LDA": [0.892, 0.888], "HSE06": [1.002, 1.001]}, "agreement": "Every method puts the defect's binding energy to the wall within 0.02 of zero. The methods agree on the sign of the barrier of the step through the defect, as the mean of its two directions, less the clean wall's, and span 29% of the largest value. The methods agree on the sign of the highest climb to pass the defect, in the harder direction, less the clean wall's barrier, and span 18% of the largest value.", "as_the_wall_passes": {"states": ["defect deep in A", "wall 7.5 Å below the defect", "top of band 1", "wall 2.5 Å below the defect", "top of band 2", "wall 2.5 Å above the defect", "top of band 3", "wall 7.5 Å above the defect", "defect deep in B"], "energies_eV": {"r²SCAN+rVV10": [0.0, 0.0, 0.814, 0.001, 0.845, 0.106, 0.887, 0.013, 0.0], "r²SCAN": [0.0, -0.001, 0.848, -0.001, 0.883, 0.109, 0.925, 0.013, 0.0], "PBEsol": [0.0, -0.001, 0.802, -0.003, 0.823, 0.096, 0.858, 0.011, 0.0], "LDA": [0.0, -0.001, 0.838, -0.004, 0.851, 0.096, 0.888, 0.01, 0.0], "HSE06": [0.0, -0.002, 0.927, 0.001, 0.952, 0.106, 1.0, 0.013, -0.001]}}, "in_r²SCAN+rVV10": {"clean_wall_energy_mJ_per_m2": -31, "single_domain": {"lattice_Å": {"a": 5.251, "b": 5.039, "c": 5.063}, "change_of_polarisation_as_the_wall_passes_by_Berry_phases_µC_per_cm2": 134.4}, "deep_in_A": {"a vacancy of O": {"distances_of_the_nearest_counter_ions_from_the_empty_site_Å": [2.16, 2.23, 2.25, 3.21]}, "furthest_move_of_a_host_atom": "O, by 0.17 Å"}, "deep_in_B": {"a vacancy of O": {"distances_of_the_nearest_counter_ions_from_the_empty_site_Å": [2.16, 2.23, 2.25, 3.21]}, "furthest_move_of_a_host_atom": "O, by 0.17 Å"}, "at_the_lowest_of_the_wall's_places": {"a vacancy of O": {"distances_of_the_nearest_counter_ions_from_the_empty_site_Å": [2.15, 2.24, 2.24, 3.23]}, "furthest_move_of_a_host_atom": "O, by 0.17 Å"}}, "from_the_last_filled_level_to_the_first_empty_one_on_the_k-mesh_deep_in_A_deep_in_B_and_at_the_lowest_place_eV": {"about": "The charged sheet bends the bands across this cell, which can narrow these by 1 eV or more, and in a squat cell its images can widen them. So they're neither the crystal's gap nor a lone defect's level.", "r²SCAN+rVV10": [1.36, 1.36, 1.36], "HSE06": [1.94, 1.94, 1.94], "with_the_walls_and_no_defect": {"r²SCAN+rVV10": 4.6, "HSE06": 5.72}}, "structure_in_r²SCAN+rVV10": {"about": "The atoms within 3.9 Å of the defect at the lowest of the wall's places, in Å from it.", "atoms": ["Hf -0.733 0.930 -1.798", "Zr 1.902 0.564 1.029", "Hf -0.743 -1.844 1.042", "O 0.557 -0.712 2.198", "O 0.043 2.507 -0.642", "O 0.014 -2.579 -0.671", "O 0.532 -0.639 -2.604", "O -2.452 -1.210 -0.016", "O 0.547 1.889 1.966", "O 2.542 -1.212 0.014", "O -2.500 1.407 -0.709", "O 2.576 1.407 -0.694", "O -1.956 -0.531 2.364", "Zr 1.832 -2.049 -1.691", "O -1.983 -0.500 -2.682", "Zr -3.219 0.538 0.993", "O -1.976 2.118 1.968", "Hf -0.713 0.869 3.346", "Hf -0.695 3.485 1.005", "O 0.560 1.973 -3.086"]}, "notes_on_the_results": {"doubts": ["In HSE06 our DFT code warned of lost_moment."]}, "run_times": ["r²SCAN+rVV10 relaxation of the unit cell in our DFT code, with starts or steps proposed by the learned potential PET-MAD, and its Berry phases (12 atoms): 55 s on 8 vCPUs (AMD EPYC).", "r²SCAN+rVV10 relaxations and elastic bands of a clean wall in our DFT code, with starts or steps proposed by the learned potential PET-MAD (84 atoms): 2,424 s on 8 vCPUs (AMD EPYC).", "r²SCAN+rVV10 single points in our DFT code, with a search for lower electronic states (84 atoms): 437 s on 8 vCPUs (AMD EPYC).", "r²SCAN+rVV10 relaxations and elastic bands of the clean wall in the defect's cell, in our DFT code, with starts or steps proposed by the learned potential PET-MAD (168 atoms): 4,238 s on 32 vCPUs (AMD EPYC).", "r²SCAN+rVV10 relaxations of the defect with the wall at one place, in our DFT code, with starts or steps proposed by the learned potential PET-MAD, 6 runs (167 atoms): 233 to 578 s each on 32 vCPUs (AMD EPYC, AMD EPYC 9755).", "r²SCAN+rVV10 relaxations in our DFT code, where the defect's forms at the wall's places differed, from each other's: 11 s on 32 vCPUs (AMD EPYC 9755).", "a search by the learned potential PET-MAD for forms of the defect with one anion moved far, and r²SCAN+rVV10 relaxations in our DFT code of any low ones, 6 runs: 277 to 492 s each on 32 vCPUs (AMD EPYC 9755, Intel Xeon).", "r²SCAN+rVV10 elastic bands of one step of the wall, in our DFT code, with starts or steps proposed by the learned potential PET-MAD, 3 runs (167 atoms): 2,054 to 3,425 s each on 32 vCPUs (AMD EPYC 9755, Intel Xeon).", "r²SCAN+rVV10 single points in our DFT code, with a search for lower electronic states, 2 runs (167 to 168 atoms): 663 to 2,605 s each on 32 vCPUs (AMD EPYC 9755, Intel Xeon).", "r²SCAN relaxation of the unit cell in our DFT code, with starts or steps proposed by the learned potential PET-MAD, and its Berry phases (12 atoms): 61 s on 8 vCPUs (AMD EPYC).", "r²SCAN single points in our DFT code, with a search for lower electronic states, 2 runs (167 to 168 atoms): 462 to 2,718 s each on 32 vCPUs (AMD EPYC, AMD EPYC 9755).", "PBEsol relaxation of the unit cell in our DFT code, with starts or steps proposed by the learned potential PET-MAD, and its Berry phases (12 atoms): 62 s on 8 vCPUs (AMD EPYC).", "PBEsol single points in our DFT code, with a search for lower electronic states, 2 runs (167 to 168 atoms): 166 to 1,778 s each on 32 vCPUs (AMD EPYC 9755, Intel Xeon).", "LDA relaxation of the unit cell in our DFT code, with starts or steps proposed by the learned potential PET-MAD, and its Berry phases (12 atoms): 55 s on 8 vCPUs (AMD EPYC).", "LDA single points in our DFT code, with a search for lower electronic states, 2 runs (167 to 168 atoms): 110 to 1,806 s each on 32 vCPUs (AMD EPYC, Intel Xeon).", "HSE06 relaxation of the unit cell in our DFT code, with starts or steps proposed by the learned potential PET-MAD (12 atoms): 60 s on 8 vCPUs (AMD EPYC).", "HSE06 single points in our DFT code, with a search for lower electronic states, 2 runs (167 to 168 atoms): 3,294 to 9,669 s each on 60 vCPUs (Intel Xeon)."]}